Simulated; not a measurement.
{"formula": "CePrH2Cl4", "space_group": "P-6m2", "property": "band gap", "method": {"name": "HSE06, without phonons or spin–orbit coupling", "program": "our DFT code", "known_error": "We have no test on such magnets, and in our tests on 44 magnetic insulators of 3d metals HSE06 missed the measured gap by 0.7 eV on average."}, "notes": ["Whether the gap is direct is judged in the zone of the magnetic cell, which is 4 times as large as the crystal's primitive cell and folds its bands.", "Real 4f levels can lie within the gap, and absorb light below it.", "The remaining notes are on the crystal's structure and ground state.", "Pr is calculated as trivalent, with its 4f electrons held in the core, so their moment and levels are left out. Its PAW file is pslibrary's, regenerated with an added f projector that was set by agreement with VASP.", "r²SCAN leaves the 4f electron of trivalent Ce at the Fermi level, which can make an insulator a metal. A partly filled 4f shell has several states in r²SCAN, and a calculation can end in one that is up to 0.1 eV per atom above the lowest.", "r²SCAN+rVV10 can choose the wrong magnetic order, or give one to a crystal that really has none."], "caution": "The crystal's structure or ground state is in some doubt; see the notes after the results.", "structure": {"cell": {"a": 3.961, "c": 12.887}, "sites": [["Ce", "1a", 0, 0, 0], ["Pr", "1b", 0, 0, 0.5], ["H", "1c", "1/3", "2/3", 0], ["H", "1f", "2/3", "1/3", 0.5], ["Cl", "2h", "1/3", "2/3", 0.3614], ["Cl", "2i", "2/3", "1/3", 0.1377]], "relaxed_in": "r²SCAN+rVV10", "starting_structure": "a calculated one from the Open Quantum Materials Database"}, "values": {"band_gap_eV": 4.32, "gap_type": "indirect, but nearly direct", "least_direct_gap_eV": 4.34}, "ground_state": {"method": "r²SCAN+rVV10", "program": "our DFT code", "energy_above_hull_meV_per_atom": 0, "band_gap_eV": 0.95, "magnetic_order_without_the_4f_moments_of_Pr": "antiferromagnetic", "kind_of_order_is_decided_in_this_method": false}, "notes_on_the_results": {"notes": ["The remaining notes are on the crystal's structure and ground state.", "The magnetic order is undecided, since the states that were compared may fill their orbitals differently."]}, "run_times": {"this_property": ["Our DFT code, HSE06 single point with band energies (32 atoms, 15 k-points, bands at 5 k-points, spin-polarised): 17 min on 32 vCPUs (Intel Xeon)."]}}